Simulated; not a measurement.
{"material": "amorphous SrTiO₃", "defect": "As in place of Ti", "method": "These results are calculated by density functional theory, in the hybrid HSE06 unless a key names another functional. The film is modelled by 6 periodic cells, with no surface, which were chosen from 8 for a low energy and a wide gap. First the learned potential PET-MAD-S 1.6 quenched them from the melt at about 60 K/ps, with springs to keep hot anions from pairing. r²SCAN then aged each by keeping whichever of over 100 local disturbances lowered it, and r²SCAN+rVV10 relaxed it to zero stress. Plain r²SCAN then relaxed its atoms once more. Each site is a random Ti atom of a cell. The film only relaxes about the defect, and isn't melted or annealed with it, so an impurity that was there during growth may be bonded otherwise. Our plane-wave PAW DFT code relaxed each charge at fixed volume and spin, first in r²SCAN (500 eV) from distorted starts and from the neighbouring charges' structures, and then in HSE06 (450 eV) from the best of those, at Γ. Spin–orbit coupling and zero-point motion are left out. Charged cells have Kumagai and Oba's correction, and vertical levels that of Gake et al., both in our own code, with the film's dielectric constants from perturbation theory in r²SCAN, at Γ in one to three of its cells.", "known_error": "In our tests, mostly on vacancies, H and main-group guests in oxides and nitrides, a site's thermodynamic level in HSE06 moved by 0.05 eV in VASP at the same structures (root mean square), by 0.2 in a cell four times as large, and by 0.2 with 60% more starts, which moved a mean of six sites by 0.1. Most hardly moved, and a few by 1 eV or more. Those starts moved HSE06's vertical levels by 0.4 eV, and formation energies in both HSE06 and r²SCAN by 0.2, apart from two sites in Si₃N₄. Where we compared them, HSE06's gaps of such cells lay from about 1.5 eV under measured ones (SiO₂ and AlN) to about 1 over (Nb₂O₅), so whether a level near an edge is in a real film's gap isn't settled.", "check_against_measurements": "In HSE06, eleven vertical levels in amorphous oxides were 0.9 eV from measured absorption, photoemission and detrapping energies (root mean square), which misses our bar of 0.6, though an absorption also has the attraction that these leave out. The error in a change was 1.2 eV, against 2.1 for predicting none. HSE06's thermodynamic levels in two silicate glasses failed against redox potentials in melts: under 80% of pairs were in order, and changes were worse than predicting none. A melt compensates each charge and these cells don't, and the errors follow the defect's charge, by about 1 eV for each unit.", "definitions": "A level is the Fermi level at which two relaxed charges are equal in energy, whatever barrier lies between them. A vertical level keeps the atoms of its first charge, and has no attraction between electron and hole. Each method's edges are its own highest filled and lowest empty levels of the same cell with nothing added. They can be tail states, and they and the film's own traps can lie on the miscoordinated atoms that a fast quench leaves. U is the level at which a charge gains an electron less that at which it loses one. It is given only at sites where every carrier is on or beside the defect, and the spin on the As changes in both steps with no bond between anions made or broken, so its mean needn't be the difference of the mean levels. A carrier counts as spread if under about half of it lies in a sphere of 15 atoms' volume. So small a cell can't hold a shallow, hydrogen-like state. A state with no unpaired electron is spin-restricted. Each method has its own state of each charge, which is the lowest that it found, except that one with a spread carrier has to be 0.7 eV lower to count, and one with a carrier trapped elsewhere 0.5 eV. Charges that weren't tried can be lower, as the film itself can trap further carriers. A bond is any contact within 0.45 Å of the covalent radii's sum that no third atom bridges at over 80°. Formation energies have the Fermi level at the method's own valence edge, and exchange atoms with black As and ω-Ti. They leave out what the glass itself gained, where undoing the defect shows a gain. If the As held all the change, its formal valence would be the charge plus 4. An atom's spin or share is that in its Voronoi cell.", "charges_tried": ["+1", "0", "−1"], "site": "1 of 6", "place_angstrom": [3.47, 1.47, 5.9], "bonds_of_the_Ti_that_was_there_in_r2scan": "O at 1.81, O at 1.85, O at 1.92, O at 1.94, O at 1.94 Å", "the_host_cells_atoms_by_number_of_bonds_in_r2scan": {"O": {"2": 1, "3": 10, "4": 48, "5": 4}, "Sr": {"5": 1, "6": 8, "7": 9, "8": 2, "9": 1}, "Ti": {"4": 3, "5": 17, "6": 1}}, "structure_before_relaxing_made_from_the_r2scan_host": {"lattice_angstrom": [[11.994, 0.197, -0.07], [0.201, 11.336, -0.005], [-0.07, -0.004, 11.372]], "positions_angstrom": {"O1": [6.09, 8.3, 1.31], "O2": [8.15, 10.13, 2.03], "O3": [11.66, 6.28, 7.57], "O4": [7.98, 3.08, 9.49], "O5": [3.28, 1.08, 1.84], "O6": [11.63, 4.36, 5.38], "O7": [2.01, 10.99, 9.02], "O8": [2.81, 3.85, 11.35], "O9": [4.29, 8.59, 3.77], "O10": [4.57, 6.21, 6.35], "O11": [7.09, 2.88, 3.78], "O12": [4.93, 10.62, 11.41], "O13": [2.31, 11.49, 6.18], "O14": [8.12, 6.04, 11.34], "O15": [1.12, 10.56, 0.79], "O16": [10.09, 4.33, 10.76], "O17": [11.24, 0.11, 7.97], "O18": [6.34, 3.1, 7.26], "O19": [0.9, 2.16, 8.48], "O20": [9.25, 8.57, 6.23], "O21": [9.56, 2.93, 4.23], "O22": [7.79, 4.93, 5.82], "O23": [4.37, 6.12, -0.12], "O24": [10.22, 0.07, 12.96], "O25": [8.97, 10.88, 7.54], "O26": [0.01, 1.77, 0.14], "O27": [7.5, 10.69, 4.61], "O28": [1.39, 10.62, 3.68], "O29": [10.06, -0.73, 5.0], "O30": [4.81, 1.34, 4.69], "O31": [5.45, 10.7, 2.8], "O32": [4.74, 3.23, 2.61], "O33": [8.25, 8.43, 8.92], "O34": [5.12, 7.76, 8.53], "O35": [9.58, 11.14, 10.25], "O36": [4.48, 2.45, 9.77], "O37": [12.39, 13.31, 2.86], "O38": [6.13, 3.93, 0.17], "O39": [0.68, 5.22, 2.01], "O40": [6.35, 1.45, 1.65], "O41": [8.4, 3.33, 1.28], "O42": [7.12, 8.16, 4.42], "O43": [5.22, 9.85, 6.03], "O44": [9.83, 8.31, 3.54], "O45": [2.27, 2.15, 4.55], "O46": [6.62, 10.97, 8.75], "O47": [-0.22, 1.33, 5.84], "O48": [4.57, 4.8, 8.81], "O49": [4.4, 1.14, 7.47], "O50": [8.0, 5.59, 8.46], "O51": [9.63, 3.23, 7.26], "O52": [2.21, 7.55, 1.83], "O53": [7.51, 9.99, 11.02], "O54": [2.61, 8.08, 7.53], "O55": [3.04, 5.38, 3.61], "O56": [10.24, 8.73, 0.45], "O57": [9.45, 5.47, 3.42], "O58": [0.33, 7.6, 9.86], "O59": [11.9, 8.99, 7.14], "O60": [0.78, 7.37, 4.32], "O61": [3.47, 3.27, 6.62], "O62": [6.75, 5.18, 2.92], "O63": [2.16, 5.92, 8.65], "Sr64": [9.96, 6.74, 9.65], "Sr65": [6.41, 1.33, 10.59], "Sr66": [4.73, 6.64, 2.34], "Sr67": [5.03, 4.28, 4.93], "Sr68": [2.3, 3.32, 2.38], "Sr69": [2.48, 8.97, 5.35], "Sr70": [6.99, 7.32, 6.85], "Sr71": [1.75, 6.1, 11.19], "Sr72": [6.67, 0.59, 6.54], "Sr73": [11.78, 9.18, 2.56], "Sr74": [-0.04, 9.91, 10.06], "Sr75": [8.47, 0.95, 3.17], "Sr76": [4.3, 10.08, 8.4], "Sr77": [3.23, 9.9, 1.84], "Sr78": [10.38, 2.11, 9.43], "Sr79": [2.38, 1.46, 10.65], "Sr80": [1.27, 4.2, 7.23], "Sr81": [10.74, 3.95, 1.96], "Sr82": [6.41, 7.42, 10.43], "Sr83": [8.27, 7.2, 2.15], "Sr84": [10.73, 6.7, 5.3], "Ti85": [4.41, 4.39, 10.7], "Ti86": [0.86, 7.32, 8.16], "Ti87": [8.32, 4.26, 11.03], "Ti88": [5.77, 9.5, 4.38], "Ti89": [11.96, 0.8, 1.38], "Ti90": [1.63, 6.36, 3.08], "Ti91": [0.91, 0.54, 7.72], "Ti92": [4.81, 1.26, 2.72], "Ti93": [6.34, 10.05, 1.13], "Ti94": [9.3, 10.22, 0.55], "Ti95": [7.97, 4.0, 7.76], "Ti96": [8.2, 10.2, 9.12], "Ti97": [0.95, 0.9, 4.45], "Ti98": [10.62, 2.98, 5.68], "Ti99": [3.86, 6.63, 7.9], "Ti100": [8.18, 4.41, 4.14], "Ti101": [8.75, 9.27, 4.61], "Ti102": [10.47, 10.13, 6.71], "Ti103": [6.5, 3.46, 2.02], "Ti104": [4.69, 3.03, 8.06], "As105": [3.47, 1.47, 5.9]}}, "gap_in_hse06_ev": 4.8, "gap_in_r2scan_ev": 3.48, "levels": [{"charges": "+1/0", "above_valence_edge_in_hse06_ev": 3.82, "below_conduction_edge_in_hse06_ev": 0.98, "above_valence_edge_in_r2scan_ev": 2.89}, {"charges": "0/−1", "above_valence_edge_in_hse06_ev": 2.08, "below_conduction_edge_in_hse06_ev": 2.72, "above_valence_edge_in_r2scan_ev": 1.42}, {"charges": "+1/−1", "above_valence_edge_in_hse06_ev": 2.95, "below_conduction_edge_in_hse06_ev": 1.85, "above_valence_edge_in_r2scan_ev": 2.16}], "vertical_levels": [{"from_charge": "0", "to_charge": "+1", "above_valence_edge_in_hse06_ev": 0.84, "below_conduction_edge_in_hse06_ev": 3.96}, {"from_charge": "0", "to_charge": "−1", "above_valence_edge_in_hse06_ev": 3.9, "below_conduction_edge_in_hse06_ev": 0.9}, {"from_charge": "−1", "to_charge": "0", "above_valence_edge_in_hse06_ev": 0.52, "below_conduction_edge_in_hse06_ev": 4.28}], "u_by_charge_in_hse06_ev": {"0": -1.74}, "states_in_hse06": [{"charge": "+1", "unpaired_electrons": 0, "lowest_of_the_charges_tried_at_fermi_levels": "below 2.95 eV", "formation_energy_in_r2scan_ev": 4.15, "correction_included_in_hse06_ev": 0.08, "bonds_of_the_added_As": "O at 1.73, O at 1.77, O at 1.78, O at 1.79, O at 1.79 Å", "other_minima": [{"uncorrected_energy_over_this_in_hse06_ev": 0.43, "unpaired_electrons": 0}], "unpaired_electrons_tried_in_either_method": [0], "starts": {"HSE06": 2, "r²SCAN": 10}, "largest_force_ev_per_angstrom": 0.03, "relaxed_positions_of_atoms_that_moved_over_0.15_angstrom": {"O2": [8.16, 10.3, 1.96], "O8": [2.94, 3.77, 11.39], "O9": [4.06, 8.48, 3.84], "O15": [1.24, 10.63, 0.67], "O17": [11.3, 0.21, 8.18], "O19": [0.92, 2.18, 8.84], "O20": [9.53, 8.79, 6.05], "O21": [9.46, 3.05, 4.34], "O22": [7.63, 4.95, 5.8], "O24": [10.39, -0.05, 12.83], "O26": [0.48, 1.98, 1.01], "O27": [8.47, 11.05, 4.73], "O28": [1.29, 10.75, 3.33], "O29": [11.59, -0.6, 5.5], "O30": [4.65, 1.37, 4.73], "O31": [5.52, 10.66, 2.94], "O33": [8.17, 8.47, 8.78], "O35": [9.44, 11.24, 10.27], "O36": [4.51, 2.32, 9.67], "O37": [11.77, 13.04, 3.43], "O42": [7.14, 8.32, 4.36], "O43": [5.37, 9.88, 5.95], "O44": [9.89, 8.51, 3.39], "O45": [2.13, 1.88, 4.55], "O47": [-0.01, 1.74, 6.26], "O48": [4.47, 4.68, 8.7], "O49": [4.3, 1.11, 7.24], "O54": [2.48, 7.96, 7.43], "O56": [10.18, 8.72, 0.31], "O58": [0.38, 7.46, 10.02], "O59": [11.73, 8.99, 7.69], "O61": [3.3, 3.14, 6.5], "Sr66": [4.69, 6.54, 2.19], "Sr69": [2.11, 9.02, 5.36], "Sr71": [1.76, 5.92, 11.21], "Sr72": [6.74, 0.6, 6.39], "Sr73": [11.85, 8.95, 2.22], "Sr75": [8.67, 1.16, 2.94], "Sr76": [4.3, 10.12, 8.25], "Sr79": [2.39, 1.37, 10.81], "Sr80": [1.13, 4.1, 7.33], "Ti86": [0.87, 7.21, 8.3], "Ti88": [5.54, 9.34, 4.3], "Ti89": [12.16, 0.63, 1.73], "Ti91": [0.93, 0.67, 7.89], "Ti97": [0.57, 0.65, 4.69], "Ti102": [10.7, 10.18, 6.87], "As105": [3.31, 1.49, 5.8]}}, {"charge": "0", "unpaired_electrons": 1, "carriers": "on or beside the defect", "formation_energy_in_r2scan_ev": 7.05, "bonds_of_the_added_As": "O at 1.72, O at 1.73, O at 1.81, O at 2.02 Å", "atoms_with_most_spin": [{"atom": "As105", "spin": 0.41}, {"atom": "O30", "spin": 0.17, "from_the_added_atom_angstrom": 1.8, "bonds": "As at 1.81, Ti at 1.96, Sr at 2.69, Sr at 2.94 Å"}, {"atom": "O13", "spin": 0.16, "from_the_added_atom_angstrom": 2.0, "bonds": "Ti at 1.99, As at 2.02, Ti at 2.09, Sr at 2.54 Å"}], "unpaired_electrons_tried_in_either_method": [1], "starts": {"HSE06": 1, "r²SCAN": 16}, "largest_force_ev_per_angstrom": 0.038, "relaxed_positions_of_atoms_that_moved_over_0.15_angstrom": {"O1": [6.28, 8.23, 1.02], "O3": [11.67, 6.06, 7.56], "O4": [8.05, 3.19, 9.37], "O5": [3.35, 1.03, 1.97], "O6": [11.66, 4.34, 5.19], "O7": [2.2, 10.89, 9.29], "O8": [2.82, 3.75, 11.57], "O10": [4.54, 6.43, 6.37], "O11": [7.01, 3.0, 3.7], "O13": [2.07, 11.05, 6.35], "O14": [8.46, 5.92, 11.17], "O16": [10.32, 3.88, 10.81], "O17": [11.48, -0.1, 8.18], "O19": [0.89, 2.01, 8.91], "O21": [9.4, 3.13, 4.13], "O22": [7.57, 5.05, 5.71], "O23": [4.23, 6.04, -0.1], "O25": [9.12, 11.01, 7.65], "O26": [0.53, 2.05, 1.41], "O27": [8.17, 10.96, 4.71], "O28": [1.25, 10.78, 3.47], "O29": [11.23, -0.78, 5.47], "O33": [8.02, 8.6, 9.0], "O34": [4.97, 7.75, 8.62], "O35": [9.77, 11.06, 10.24], "O36": [4.26, 2.49, 9.66], "O37": [11.65, 13.0, 3.82], "O39": [0.7, 5.17, 2.25], "O42": [7.12, 8.29, 4.28], "O43": [5.38, 9.88, 5.93], "O44": [9.94, 8.46, 3.54], "O45": [2.15, 1.79, 4.92], "O46": [6.67, 11.22, 8.69], "O47": [-0.13, 1.6, 6.45], "O48": [4.76, 4.91, 8.89], "O49": [4.01, 1.18, 7.17], "O50": [7.98, 5.7, 8.24], "O51": [9.49, 3.29, 6.95], "O53": [7.57, 10.54, 11.05], "O54": [2.38, 7.83, 7.63], "O57": [9.41, 5.63, 3.42], "O58": [0.31, 7.27, 10.08], "O59": [11.37, 8.69, 7.88], "O61": [3.45, 3.78, 6.8], "O62": [6.77, 5.27, 2.73], "O63": [2.15, 5.64, 8.8], "Sr64": [9.88, 6.96, 9.35], "Sr65": [6.33, 1.53, 10.53], "Sr66": [4.76, 6.65, 2.18], "Sr68": [2.29, 3.21, 2.71], "Sr69": [2.59, 8.72, 5.5], "Sr70": [6.85, 7.47, 6.81], "Sr71": [1.65, 5.85, 11.38], "Sr73": [11.9, 9.01, 2.47], "Sr74": [0.07, 9.67, 10.2], "Sr75": [8.49, 1.14, 2.98], "Sr76": [4.46, 10.14, 8.79], "Sr78": [10.26, 1.91, 8.97], "Sr79": [2.23, 1.48, 10.95], "Sr80": [1.12, 3.86, 7.3], "Sr82": [6.35, 6.8, 10.27], "Sr83": [8.48, 7.3, 1.92], "Ti86": [0.87, 6.94, 8.39], "Ti87": [8.62, 4.12, 10.95], "Ti88": [5.66, 9.46, 4.24], "Ti89": [12.12, 0.66, 1.97], "Ti91": [1.09, 0.45, 8.04], "Ti94": [9.41, 10.34, 0.59], "Ti95": [7.92, 4.08, 7.57], "Ti96": [8.19, 10.35, 9.17], "Ti97": [0.4, 0.39, 5.02], "Ti98": [10.69, 2.95, 5.42], "Ti100": [8.12, 4.55, 4.06], "Ti102": [10.58, 10.02, 7.01], "Ti104": [4.57, 3.2, 7.98], "As105": [3.39, 0.81, 5.6]}}, {"charge": "−1", "unpaired_electrons": 0, "carriers": "on or beside the defect", "lowest_of_the_charges_tried_at_fermi_levels": "above 2.95 eV", "formation_energy_in_r2scan_ev": 8.47, "correction_included_in_hse06_ev": 0.09, "bonds_of_the_added_As": "O at 1.75, O at 1.78, O at 1.83 Å", "other_minima": [{"uncorrected_energy_over_this_in_hse06_ev": 0.1, "unpaired_electrons": 0}], "unpaired_electrons_tried_in_either_method": [0, 2], "starts": {"HSE06": 2, "r²SCAN": 32}, "largest_force_ev_per_angstrom": 0.033, "relaxed_positions_of_atoms_that_moved_over_0.15_angstrom": {"O1": [6.17, 8.26, 1.1], "O13": [1.75, 11.09, 6.16], "O19": [0.82, 2.07, 8.58], "O23": [4.28, 5.99, 0.02], "O26": [-0.03, 1.78, 0.34], "O28": [1.21, 10.62, 3.54], "O29": [10.11, -0.8, 5.13], "O30": [5.02, 1.51, 4.55], "O33": [8.04, 8.51, 9.09], "O34": [4.9, 7.76, 8.58], "O35": [9.7, 11.04, 10.23], "O36": [4.29, 2.41, 9.62], "O37": [12.48, 13.31, 2.98], "O43": [5.53, 9.71, 6.13], "O45": [2.44, 1.8, 4.76], "O47": [-0.31, 1.45, 5.86], "O48": [4.7, 4.87, 8.93], "O49": [4.19, 1.14, 7.04], "O53": [7.53, 10.48, 11.07], "O54": [2.45, 7.82, 7.35], "O59": [11.69, 8.85, 7.42], "O61": [3.44, 3.74, 6.81], "Sr65": [6.32, 1.46, 10.52], "Sr70": [6.88, 7.45, 6.83], "Sr80": [1.16, 4.06, 7.33], "Sr82": [6.25, 7.0, 10.33], "Ti86": [0.83, 7.16, 8.23], "Ti89": [12.01, 0.76, 1.53], "Ti97": [0.89, 0.76, 4.6], "Ti104": [4.59, 3.17, 7.97], "As105": [3.71, 0.66, 5.42]}}]}